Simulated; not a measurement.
{"formula": "CuMnTiS4", "space_group": "Imma", "property": "magnetic moments under pressure", "method": {"name": "r²SCAN, from cells of slightly less and more volume with the shape and atoms relaxed, at 0 K", "program": "dft", "known_error": "In our tests of r²SCAN on three strongly magnetic metals, the net moment's fall with pressure was within 12% of the measured one in two of them, but three times too small in YFe₂, and in 29 crystals whose d ln m/d ln V was 1 or more, another meta-GGA found no magnetic order in half, and typically differed by a factor of two in the rest."}, "notes": ["The remaining notes are on the crystal's structure and ground state.", "Without a U, r²SCAN can turn an insulating sulfide or selenide with moments into a metal, as r²SCAN did GaV₄S₈ in our tests, though most such metals had no gap in HSE06 either.", "r²SCAN can give a metal moments that are too large, or that the real one lacks, and can choose the wrong order."], "values": {"log_moment_slope_with_log_volume": 0.57, "hydrostatic_bulk_modulus_GPa": 87.6}, "structure": {"cell": {"a": 7.018, "b": 7.142, "c": 9.919}, "sites": [["Cu", "4e", 0, 0.25, 0.6255], ["Mn", "4a", 0, 0, 0], ["Ti", "4c", 0.25, 0.25, 0.25], ["S", "8h", 0, 0.0115, 0.245], ["S", "8i", 0.2388, 0.25, 0.0064]], "relaxed_in": "r²SCAN", "starting_structure": "a calculated one, made by putting other elements into a structure from the Materials Project or the Crystallography Open Database and relaxing it with the learned potential PET-OMat"}, "ground_state": {"method": "r²SCAN", "program": "dft", "energy_above_hull_meV_per_atom": 3, "magnetic_order": "ferromagnetic"}, "notes_on_the_results": {"notes": ["With 2% less and more volume (steps of 0.02 in ln V), and the shape and atoms relaxed, in the same magnetic order, the pressure changes by +1.83 and −1.68 GPa, which is a bulk modulus of 87.6 GPa. Each 1% of volume changes a by 0.34%, b by 0.31% and c by 0.35%.", "The integral of the spin density's size, which is 0.68 μB per atom, changes by −1.22% when squeezed and by +1.05% when stretched, so d ln m/d ln V is 0.57. The net moment changes by −0.011 and +0.002 μB per formula unit."]}, "run_times": {"this_property": ["r²SCAN relaxation in a fixed cell, 8 runs (14 atoms, 7×7×7 k-mesh, spin-polarised): from 29 s (5 steps) to 69 s (4 steps) on 16 vCPUs, summing to 6.8 min."]}}